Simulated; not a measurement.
{"formula": "Ti5Pd6Zn", "space_group": "Immm", "property": "electric field gradients and quadrupole couplings", "method": {"name": "r²SCAN", "program": "our DFT code", "known_error": "In our tests on 74 crystals, none a known magnet or with a U, 83 quadrupole couplings lay typically 10% from the measured ones, but small ones can be far off, and in four salts with nearly degenerate d orbitals Fe's Mössbauer splittings were mostly 1.6 to 3 times too large."}, "notes": ["The gradients are for atoms at rest. Vzz is the tensor's principal value of largest size. A coupling is the size of eQVzz/h, for the isotope's tabulated quadrupole moment Q (Stone, IAEA, INDC(NDS)-0833, 2021). A site's number counts its element's sites in the structure's order.", "The gradients are those of the magnetic state, whose order, uneven filling of the orbitals or slight distortion can give a site a gradient or an asymmetry that the structure's symmetry forbids. Where it makes a site's atoms differ, the largest is given. An NQR line leaves out the hyperfine field of that order, which would split it.", "The remaining notes are on the crystal's structure and ground state.", "r²SCAN can give a metal moments that are too large, or that the real one lacks, and can choose the wrong order."], "caution": "Some of these results are doubtful; see the notes after them.", "values": {"sites": {"Ti1": {"Vzz_1e21_V_per_m2": -0.64, "asymmetry": 0.82, "isotope": "49Ti", "quadrupole_coupling_size_MHz": 3.83, "highest_NQR_line_MHz": 0.761}, "Ti2": {"Vzz_1e21_V_per_m2": 0.15, "asymmetry": 0.97, "isotope": "49Ti", "quadrupole_coupling_size_MHz": 0.907, "highest_NQR_line_MHz": 0.175}, "Ti3": {"Vzz_1e21_V_per_m2": 0.33, "asymmetry": 0.22, "isotope": "49Ti", "quadrupole_coupling_size_MHz": 2.0, "highest_NQR_line_MHz": 0.426}, "Pd1": {"Vzz_1e21_V_per_m2": -1.72, "asymmetry": 0.46, "isotope": "105Pd", "quadrupole_coupling_size_MHz": 27.4, "highest_NQR_line_MHz": 7.92}, "Pd2": {"Vzz_1e21_V_per_m2": 1.53, "asymmetry": 0.93, "isotope": "105Pd", "quadrupole_coupling_size_MHz": 24.3, "highest_NQR_line_MHz": 6.52}, "Zn": {"Vzz_1e21_V_per_m2": -0.96, "asymmetry": 0.29, "Vzz_axis": "along a", "isotope": "67Zn", "quadrupole_coupling_size_MHz": 2.84, "highest_NQR_line_MHz": 0.838}}}, "structure": {"cell": {"a": 4.037, "b": 7.462, "c": 12.097}, "sites": [["Ti", "2a", 0, 0, 0], ["Ti", "4i", 0, 0, 0.326], ["Ti", "4j", 0.5, 0, 0.1582], ["Pd", "4h", 0, 0.2333, 0.5], ["Pd", "8l", 0, 0.2571, 0.1671], ["Zn", "2d", 0.5, 0, 0.5]], "relaxed_in": "r²SCAN", "starting_structure": "a calculated one from the Alexandria database"}, "ground_state": {"method": "r²SCAN", "program": "our DFT code", "energy_above_hull_meV_per_atom": 28, "magnetic_order": "antiferromagnetic", "kind_of_order_is_decided_in_this_method": false}, "notes_on_the_results": {"notes": ["The gradient at Pd1 and Pd2 is what is left of large parts that cancel. In our repeats of gradients over 0.3 × 10²¹ V/m² that passed our other checks, our DFT code's and VASP's sizes differed by over a quarter at 3 of 36 sites of Pd and 12 of 55 of Pt.", "At Ti1, Ti2, Ti3, Pd1 and Pd2, a coarser mesh of k-points may change the gradient by up to a quarter, or by 0.04 × 10²¹ V/m² where it is small.", "Where the asymmetry is near 1, Vzz's sign and axis say little.", "The remaining notes are on the crystal's structure and ground state.", "The magnetic order is undecided, since the lowest states are too close to rank with confidence."]}, "run_times": {"this_property": ["Our DFT code, r²SCAN single point with electric field gradients, 2 runs (24 atoms, spin-polarised): 1.8 min (240 k-points) and 3.4 min (528 k-points) on 16 vCPUs (AMD EPYC)."]}}